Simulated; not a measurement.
{"formula": "Ta2PdS6", "space_group": "C2/m", "property": "effective masses", "method": {"name": "HSE06 with spin–orbit coupling and without phonons, as the bare bands' conductivity masses, averaged over each edge's carriers at 300 K", "program": "dft"}, "notes": ["Coordinates of k are in the reciprocal axes of the conventional cell."], "caution": "Some of these results are doubtful; see the notes after them.", "values": {"electron_mass_mₑ": 0.46, "electron_mass_in_the_lightest_direction_mₑ": 0.17, "electron_mass_in_the_heaviest_direction_mₑ": 16, "electron_density_of_states_mass_mₑ": 3.3, "effective_density_of_conduction_states_at_300_K_per_cm3": 1.5e+20, "hole_mass_mₑ": 0.28, "hole_mass_in_the_lightest_direction_mₑ": 0.11, "hole_mass_in_the_heaviest_direction_mₑ": 4.8, "hole_density_of_states_mass_mₑ": 0.7, "effective_density_of_valence_states_at_300_K_per_cm3": 1.5e+19}, "structure": {"cell": {"a": 11.893, "b": 3.279, "c": 9.992, "beta": 115.71}, "sites": [["Pd", "2a", 0, 0, 0], ["Ta", "4i", 0.3151, 0, 0.7059], ["S", "4i", 0.0128, 0, 0.241], ["S", "4i", 0.2172, 0, 0.1277], ["S", "4i", 0.3397, 0, 0.4592]], "relaxed_in": "r²SCAN+rVV10", "starting_structure": "a measured one from the Crystallography Open Database"}, "ground_state": {"method": "r²SCAN+rVV10", "program": "dft", "energy_above_hull_meV_per_atom": 0, "magnetic_order": "none"}, "notes_on_the_results": {"notes": ["Electrons at 300 K, from the DFT code's levels in HSE06, with spin–orbit coupling. The sums are on a k-mesh of 8,192 points, which is filled where there are carriers. HSE06's levels were found at 605 distinct points, and give a gap of 0.31 eV. The electrons lie in one valley that takes in k = (0.28, 0.48, 0.29) and the points equivalent to it. The valley that holds the edge is spread out in k, with states within 26 meV of the edge up to 0.31 Å⁻¹ from it. Another minimum is 0.06 eV further from the gap, in two valleys near k = (0.55, 0, −0.2).", "Over all their valleys, the conductivity mass is 0.17 mₑ along b, 1.66 at 13° from the normal to the ab plane and 15.7 at 13° from a, with a harmonic mean of 0.46. Within the layers the mass runs from 0.17 mₑ along b to 1.67 at 10° from the normal to the ab plane, with a harmonic mean of 0.31. The density-of-states mass is 3.33 mₑ, and so the complexity factor is 19.6, which is that mass over the conductivity mass's harmonic mean in all three directions, both unrounded, to the power 3/2. Among the calculated states within 0.1 eV of the edge and the valleys within 0.2 eV, the next band lies at least 0.86 eV higher at the same wavevector.", "HSE06 can misplace one valley against another by 0.1 eV. The assured values, the least that are left with any one moved that far, though none beyond 0.2 eV is moved towards the edge, are 1.47 mₑ for the density-of-states mass and 6.5 for the complexity factor. With such a move either way, of the farther valleys too, or with none, the conductivity mass is estimated at 0.17 mₑ in whichever direction is then lightest, and 2.67 to 18.4 in the heaviest.", "By our limits, HSE06 was made self-consistent on a thinned k-mesh here. In our tests such a mesh left light masses up to 7% off where the direct gap was under 0.8 eV.", "Holes at 300 K, from the DFT code's levels in HSE06, with spin–orbit coupling. The sums are on a k-mesh of 8,960 points, which is filled where there are carriers. HSE06's levels were found at 207 distinct points, and give a gap of 0.31 eV. The holes lie in one valley at the zone-boundary point k = (0, 0, 0.5).", "Over all their valleys, the conductivity mass is 0.11 mₑ along b, 0.80 at 14° from the normal to the ab plane and 4.80 at 14° from a, with a harmonic mean of 0.28. Within the layers the mass runs from 0.11 mₑ along b to 0.81 at 10° from the normal to the ab plane, with a harmonic mean of 0.19. The density-of-states mass is 0.70 mₑ, and so the complexity factor is 3.9, which is that mass over the conductivity mass's harmonic mean in all three directions, both unrounded, to the power 3/2. Among the calculated states within 0.1 eV of the edge, the next band lies at least 1.05 eV lower at the same wavevector.", "The remaining notes are on the crystal's structure and ground state.", "The ground state's bands, in r²SCAN+rVV10, touch or overlap only slightly, and that functional can close a real gap."], "on_the_method": {"known_error": "We have no test on so narrow a gap, and in our tests on 15 crystals without moments and with gaps over 1 eV, HSE06's electron masses were typically 10% from the measured ones, while holes' are less sure."}}, "run_times": {"this_property": ["HSE06 single point with band energies, 3 runs (9 atoms, 108 k-points): from 2.5 min (bands at 11 k-points) to 3.4 min (bands at 6 k-points) on 16 vCPUs, summing to 8.7 min.", "HSE06 single point (9 atoms, 108 k-points): 87 s on 16 vCPUs (Intel Xeon).", "r²SCAN single point with band energies, 2 runs (9 atoms, 36 k-points, bands at 115 k-points): 14 to 17 s each on 4 vCPUs (AMD EPYC).", "HSE06+SOC single point with band energies, 48 runs (9 atoms, 54 k-points): from 2.5 min (bands at 1 k-point) to 23 min (bands at 17 k-points) on 16 vCPUs, summing to 9.1 h.", "Together these used 148 vCPU-hours."]}}